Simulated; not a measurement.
{"formula": "CsPdP2O7", "space_group": "C2", "property": "band gap", "method": {"name": "HSE06, without phonons or spin–orbit coupling", "program": "dft", "known_error": "In our one test on a magnet of a 4d or 5d metal HSE06's gap was about 2 eV wider than the measured one, and in 44 magnetic insulators of 3d metals it missed by 0.7 eV on average."}, "notes": ["Whether the gap is direct is judged in the zone of the magnetic cell, which is twice as large as the crystal's primitive cell and folds its bands.", "The remaining notes are on the crystal's structure and ground state.", "r²SCAN can choose the wrong magnetic order, or give one to a crystal that really has none."], "structure": {"cell": {"a": 7.245, "b": 8.639, "c": 6.285, "beta": 89.95}, "sites": [["Cs", "2a", 0, 0, 0], ["Pd", "2b", 0, 0.6474, 0.5], ["P", "4c", 0.1932, 0.3217, 0.5747], ["O", "2b", 0, 0.2481, 0.5], ["O", "4c", 0.1566, 0.4872, 0.648], ["O", "4c", 0.173, 0.8122, 0.6165], ["O", "4c", 0.2311, 0.7203, 0.2504]], "relaxed_in": "r²SCAN", "starting_structure": "a calculated one from the Open Quantum Materials Database"}, "values": {"band_gap_eV": 2.41, "gap_type": "indirect", "least_direct_gap_eV": 2.48, "sizes_of_the_largest_moments_within_atomic_spheres_μB": {"Pd": 0.54, "O": 0.11}}, "ground_state": {"method": "r²SCAN", "program": "dft", "energy_above_hull_meV_per_atom": 28, "band_gap_eV": 1.12, "magnetic_order": "antiferromagnetic"}, "run_times": {"this_property": ["HSE06 single point with band energies (22 atoms, 24 k-points, bands at 4 k-points, spin-polarised): 52 s on 16 vCPUs (Intel Xeon)."]}}